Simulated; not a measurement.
{"formula": "SnGe4O9", "space_group": "C2", "property": "Mössbauer parameters", "of": {"nucleus": "119Sn"}, "method": {"name": "r²SCAN", "program": "dft", "known_error": "In our tests its isomer shifts missed 27 measured ones by 0.12 mm/s on average, and its splittings were typically a quarter off, and too large for tin(II)."}, "notes": ["The parameters are for atoms at rest. Velocities are for the γ ray of 23.87 keV. The splitting has the sign of eQVzz, for the excited level's tabulated quadrupole moment Q of −132 mb (Stone, IAEA, INDC(NDS)-0833, 2021).", "The isomer shift is against CaSnO₃ or SnO₂, from the density at the nucleus by a straight line that is fitted to the measured shifts of 27 sites. How well it ranks similar crystals hasn't been tested.", "Spin–orbit coupling is left out, which can move the gradients at and beside Sn. In our tests it moved some heavy elements' by next to nothing, and Bi's in Bi₂Se₃ by over half.", "The remaining notes are on the crystal's structure and ground state.", "The gap in r²SCAN is typically 20 to 30% too narrow, by our tests."], "structure": {"cell": {"a": 7.385, "b": 11.504, "c": 4.645, "beta": 114.76}, "sites": [["Sn", "2a", 0, 0, 0], ["Ge", "2a", 0, 0.708, 0], ["Ge", "2b", 0, 0.5318, 0.5], ["Ge", "4c", 0.2198, 0.3108, 0.3185], ["O", "2a", 0, 0.2709, 0], ["O", "4c", 0.1059, 0.8385, 0.8445], ["O", "4c", 0.1307, 0.5981, 0.8642], ["O", "4c", 0.1983, 0.4434, 0.4966], ["O", "4c", 0.22, 0.7045, 0.3933]], "relaxed_in": "r²SCAN", "starting_structure": "a calculated one from the Open Quantum Materials Database"}, "values": {"sites": {"Sn": {"isomer_shift_mm_per_s": 4.08, "quadrupole_splitting_mm_per_s": 1.38, "Vzz_1e21_V_per_m2": -16.2, "asymmetry": 0.38, "Vzz_axis": "along b"}}}, "ground_state": {"method": "r²SCAN", "program": "dft", "energy_above_hull_meV_per_atom": 73, "magnetic_order": "none"}, "notes_on_the_results": {"notes": ["By Löwdin's projections, Sn's valence shell holds 1.84 s and 1.07 p electrons, of which the p orbital along the axis of Vzz holds 0.45 electrons, and the two across it 0.31 each on average. These counts move charge from anions to cations, so they compare only between sites with like neighbours, and to about 0.03 electron. In our tests an imbalance of under 0.2 electron followed the gradient poorly. In a few test crystals an s electron was worth about +3.6 mm/s of shift, and a p electron −0.4."]}, "run_times": {"this_property": ["r²SCAN single point with electric field gradients (14 atoms, 224 k-points): 24 s on 4 vCPUs (AMD EPYC).", "r²SCAN single point (14 atoms, 224 k-points): 30 s on 4 vCPUs (AMD EPYC).", "Together these used 3.6 vCPU-minutes."]}}